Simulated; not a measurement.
{"formula": "AgCd2InSe4", "space_group": "I-42m", "property": "point defect", "of": {"defect": "Mg on In's site"}, "method": {"name": "HSE06 supercell at one k-point, with the atoms held where r²SCAN+rVV10 left them after a search in PBEsol, and corrected for its size", "program": "VASP 6.6.1, with our DFT code for the band gap and the permittivities, and pydefect 0.10.1 for the correction", "known_error": "Only two deep acceptors' levels were checked, which were 0.06 and 0.13 eV deeper than measured."}, "notes": ["Charges from +1 to −1 were calculated, in a supercell of 48 atoms whose images lie 11.4 Å apart. There, at one mean-value k-point, away from Γ, VASP relaxed eight defect structures with PBEsol, and then, with r²SCAN+rVV10, the best at each charge that the defect held. A relaxation stops, often at its first step in the second functional, once it is predicted to gain under 4 meV more in the first or 8 meV in the second, and that gain is counted. One that runs out of steps may have up to 50 meV left. The size correction (after Kumagai and Oba) uses a static permittivity of 10.4 to 10.6 by axis.", "Only the nearest neighbours are listed, so longer bonds may be left out.", "A shallow level's depth isn't the hybrid's own, since the model takes its mass and permittivity from the study in r²SCAN.", "The remaining notes are on the crystal's structure and ground state.", "r²SCAN+rVV10 puts Cu's and Ag's filled d levels too high, so such a compound's gap is typically 0.6 to 1.1 eV too narrow, and can close."], "caution": "Some of these results are doubtful; see the notes after them.", "values": {"host_band_gap_eV": 1.19, "stable_charges": [0, -1], "transition_levels": [{"charges": "0/-1", "above_valence_band_eV": 0.07, "below_conduction_band_eV": 1.13, "kind": "shallow acceptor"}]}, "structure": {"cell": {"a": 6.115, "c": 11.978}, "sites": [["Ag", "2a", 0, 0, 0], ["Cd", "4d", 0, 0.5, 0.25], ["In", "2b", 0, 0, 0.5], ["Se", "8i", 0.2468, 0.2468, 0.3769]], "relaxed_in": "r²SCAN+rVV10", "starting_structure": "a calculated one from the Alexandria database"}, "ground_state": {"method": "r²SCAN+rVV10", "program": "our DFT code", "energy_above_hull_meV_per_atom": 1, "magnetic_order": "none"}, "notes_on_the_results": {"notes": ["VASP then ran HSE06 on two of the defect's structures and on the perfect cell, with the atoms held. Those are the states that were stable in r²SCAN or might become so, and the hybrid hasn't tested any other charge. The valence-band top is the perfect cell's highest level, moved by r²SCAN's step from its k-point to the true top, and the gap of 1.2 eV is HSE06's by our DFT code.", "As the Fermi level rises through the gap, the defect's charge goes from 0 to −1. (0/−1) is shallow: no deeper state of its hole was found, and a hydrogen-like model with a calculated band mass of 0.52 free-electron masses binds it by roughly 0.065 eV. No positive state was found to be stable in the gap.", "Counting from the valence-band top, the study from r²SCAN+rVV10's energies, in the same gap, has (0/−1) shallow, about 0.065 eV from the valence-band top by a hydrogen-like model.", "At a charge of −1, it has 4 Se at 2.54 Å, where In had 4 Se at 2.59 Å.", "In HSE06 some of the charge is in a band at a charge of 0, so that state is left out.", "These further numbers aren't settled. A state at a charge of 0 isn't counted, since some of the charge is in a band. If it is counted, then by HSE06's own states, at 0 and −1, (0/−1) lies 0.10 eV above the valence-band top. The energy of so spread a hole depends on the cell. At its one k-point, the perfect crystal's highest filled level lies 0.19 eV below the valence-band top, and the hole gains up to 0.10 eV by exchange with itself."]}, "run_times": {"this_property": ["Our DFT code, r²SCAN single point, 2 runs (8 atoms): 6 s (75 k-points) and 12 s (200 k-points) on 4 vCPUs (Intel Xeon 6975P-C).", "Our DFT code, r²SCAN single point with band energies, 3 runs (8 atoms): from 8 s (75 k-points, bands at 4 k-points) to 14 s (5×5×5 k-mesh, bands at 70 k-points) on 4 vCPUs, summing to 31 s.", "Our DFT code, HSE06 single point (8 atoms, 75 k-points): 36 s on 16 vCPUs (AMD EPYC).", "Our DFT code, r²SCAN DFPT Γ-point phonons, permittivity and Born charges with their ground state (8 atoms, 200 k-points, further k-points of its own for the field's response): 4.3 min on 4 vCPUs (Intel Xeon 6975P-C).", "pydefect, finite-size charge corrections, 8 runs: 2 to 3 s each on 4 vCPUs, summing to 17 s.", "Its runs, timed or not, include those on the perfect crystal, and the semilocal search for the defect's structures."]}}